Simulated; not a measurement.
{"fragment": "MoCl5", "formula": "MoCl5", "covered_by": "Cl*, 8 in the cell, or 6.5 a nm²", "face": "tetragonal MoSi₂(112)", "about": "Part of a network of reactions for the thermal atomic layer deposition of MoSi2 on itself. The slab was cut from the crystal at rev-vdW-DF2's lattice (a = 3.215, c = 7.867 Å), and is 8.3 Å thick, with its lowest 57% of atoms held and Si outermost. In rev-vdW-DF2 it had the lowest surface energy of 19 endings of 9 low-index faces that aren't polar, each in its smallest cell, at chemical potentials midway between those of the film's equilibria with its two neighbouring solids. In rev-vdW-DF2's tests of this slab with Cl, CO and an adatom, a finer k-mesh than the energies' moved an energy of adsorption by up to 0.02 eV (1.8%), a wider cell (where the site was the same) by 0.03 eV (2.3%), and more held layers by 0.09 eV (7.4%), where the percentages are of those energies' mean size. Its outer atoms shift off their symmetric places, in patterns that lie within 0.02 eV a cell of one another. The film is taken to be this form of the crystal, though it may grow in another, or be amorphous.", "method": "Plane-wave PAW DFT in our DFT code. rev-vdW-DF2 made the structures and vibrations, from starts that learned potentials proposed, and r²SCAN+rVV10, optB88-vdW and RPBE are single points on those structures. optB88-vdW is close kin to rev-vdW-DF2, so their agreement shows little. RPBE has no dispersion, so it binds large fragments too weakly, to the slab and to each other. A star marks what is adsorbed. Energies are electronic, with no zero-point energy unless they say so. PET-MAD ran with D3 dispersion. The slab is Mo24Si60, with its lowest 48 atoms held, in a cell of 1.24 nm² by 27.5 Å, with a dipole correction. Its k-mesh is 2×2 shifted for structures and 3×3 for energies, which are extrapolated from a Gaussian smearing of 0.2 eV. Each energy had a search for lower electronic states. rev-vdW-DF2's also tested for a magnet, and the other methods have spin only where it found one. In a bond or a structure the slab's atoms are marked (s) and the layer's (l), and z is from the slab's highest atom under the layer alone. Atoms count as bonded within 1.22 times the sum of their covalent radii plus 0.1 Å, and hollows of different stacking aren't told apart. Wavenumbers are with the slab held still, so by the reduced mass the stretch of a bond to one of its atoms is too low, by up to about half where that atom is much the lighter. The layer is held still too, so the stretch of a heavy atom's bond to one of its light atoms can be several times too low. The layer's copies are spectators, and whatever the equation names is added to them. Every structure has that same count, which stay whole on the slab but are arranged anew, and its energy is taken against the layer alone, as its own search arranged it, which needn't be the lowest way. What is added can squeeze the spectators into the rest of a small cell, which can cost more than on a wide face at this coverage. Only a metal atom that is added, bare or in a complex, may bond to spectators, and not if one of its ligands is their like. Any other bond to one counts as another species, and so as another step. Whether such a layer would form, or last at a process's temperature, isn't tested here.", "the_layer_alone_in_rev-vdW-DF2": {"copies_by_their_bonds": {"Cl to 1 Si": 6, "Cl to 1 Mo and 1 Si": 2}, "it_rebuilds_the_face": "It moves atoms of the slab by up to about 1.4 Å."}, "known_errors": ["Against 9 binding energies of H, O and small molecules on Ru, Rh and Ir, derived from measurements, the mean absolute error was 0.33 eV (29% of the mean size) in rev-vdW-DF2, 0.49 (43%) in r²SCAN+rVV10, 0.33 (29%) in optB88-vdW and 0.29 (25%) in RPBE. In rev-vdW-DF2, all of them were too strong. RPBE's error is mostly that of NH₃ and two alkanes, which it binds too weakly or not at all. In rev-vdW-DF2, 7 differences between them of over 0.2 eV (0.61 on average) were 25% off, and 100% had the right sign. So rev-vdW-DF2 missed our pass mark (0.2 eV and 25%, with differences under 50% off and 85% right in sign). Trends between faces are barely tested. No measured case had a halogen, a precursor or a large ligand, or was on Mo or a compound.", "In all 26 whole reactions that were checked against tabulated enthalpies (of metal halides, carbonyls and RuO₄), all four methods put the way from the gaseous precursor to the film too far uphill, by a mean 1.6 to 1.9 eV a molecule (47% to 57% of the mean size). Their spread doesn't show this error, and how it's shared among the steps is unknown.", "That check is of clean faces. Among spectators only two values were checked, water's binding among O on Ru and CO's barrier to burning among O on Rh (with 0.44 of a layer, against the measured 0.5), and the mean absolute error was 0.18 eV (20% of the mean size) in rev-vdW-DF2, 0.33 (37%) in r²SCAN+rVV10, 0.18 (21%) in optB88-vdW and 0.27 (30%) in RPBE. These are too few for a pass.", "A lower arrangement may exist. A fragment that is no step's reactant has seldom had such a start.", "Of 161 random states and tops on covered faces, a search twice as long from another seed found one lower by over 0.1 eV for 29 (18%), by 1.12 eV at most, and only a higher one for 25. It found one for 1 of the 2 that had none.", "In 14 random cases with no spin in the narrower cells, VASP's r²SCAN+rVV10 gave the saddles' heights over their two ends within 0.008 eV of this program's on average (1.0% of their mean size), and 0.04 eV at worst."], "search": "The learned potential PET-MAD relaxed 112 starts, and then 64 changes to the lowest. The starts brought the free molecule down onto the layer or into a hole in it, or took its poses from the clean face, so a lower form may lie behind a barrier. Some were set aside, as it bonded to a spectator (18 starts); it broke up (2 starts); one of the slab's atoms left its site (2 starts). Another learned potential relaxed the lowest again. DFT relaxed 6 of the proposed structures.", "reaction": "MoCl5(g) → MoCl5*", "its_energy_eV": {"covered": {"rev-vdW-DF2": -1.19, "r²SCAN+rVV10": -1.6, "optB88-vdW": -1.35, "RPBE": 0.4, "range": "2.00 eV, 176% of their mean size (0.41 eV without RPBE)", "signs": "differ, but only by RPBE's"}, "clean": {"rev-vdW-DF2": -3.49, "r²SCAN+rVV10": -3.75, "optB88-vdW": -3.44, "RPBE": -1.91}}, "rise_from_the_clean_face_eV": {"rev-vdW-DF2": 2.31, "r²SCAN+rVV10": 2.14, "optB88-vdW": 2.09, "RPBE": 2.3, "range": "0.22 eV, 10% of their mean size (0.22 eV without RPBE)", "signs": "agree"}, "entrance": "PET-MAD pressed the molecule through the layer onto the slab and lifted it off in several ways, and DFT relaxed only the highest point of the lowest one or two, with the height of its centre held and springs that keep its bonds from stretching far, which can raise it. A point whose layer then moved by over 0.8 Å is passed over, so the easiest way in may be lower. It lay 4.3 Å from the slab, and at 0.05 eV against the free molecule in rev-vdW-DF2. So no clear barrier over the gas was seen, but the potential may hide one further in. The layer moved by up to 0.3 Å in that relaxation, so a point further in may lie higher.", "in_rev-vdW-DF2": {"bonded": "Cl to 1 Si", "bonded_on_the_clean_face": "Mo to 2 Mo and 2 Si; Cl to 1 Si (×4)", "bonds_to_the_slab_Å": {"Cl5–Si(s)": [2.19]}, "own_bonds_Å": {"Mo1–Cl2": 2.25, "Mo1–Cl3": 2.27, "Mo1–Cl4": 2.25, "Mo1–Cl5": 2.65, "Mo1–Cl6": 2.25}, "bader_charge_e": -0.63, "bader_charges_e": {"Mo1": 1.76, "Cl2": -0.41, "Cl3": -0.43, "Cl4": -0.43, "Cl5": -0.67, "Cl6": -0.45}, "work_function_eV": {"the_layer_alone": 5.66, "with_it": 5.79}, "moment_of_the_cell_μB": 1.82, "to_the_nearest_spectators_Å": ["Cl6–Cl(l) 3.37", "Cl5–Cl(l) 3.42", "Cl6–Cl(l) 3.44"], "structure_Å": "Mo1 0.00 0.00 3.17; Cl2 -1.04 1.45 4.54; Cl3 1.40 -0.88 4.73; Cl4 -1.06 -1.93 2.68; Cl5 -1.63 1.11 1.40; Cl6 1.61 0.77 1.80; Si(s) -1.11 0.85 -0.72; Cl(l) 4.96 0.78 1.46; Cl(l) -3.67 -1.45 0.41; Cl(l) 1.58 4.19 1.40"}, "notes": ["MoCl5* is bound differently on the clean face (Mo to 2 Mo and 2 Si; Cl to 1 Si (×4)), so the two faces' values are of unlike states."], "doubts": ["Some of these results are doubtful; see the notes after them."], "notes_on_the_results": {"doubts": ["MoCl5*, with the layer, moves an atom of the slab by about 1.36 Å, so it doesn't simply lie on the face as that was cut.", "In rev-vdW-DF2 2 of 6 starts of MoCl5* didn't stay as they were. The lowest of those moved an atom of the surface by 2.3 Å, 0.13 eV above the given state.", "In rev-vdW-DF2 2 of 5 starts of MoCl5* on the clean face didn't stay as they were. The lowest of those became MoCl* + 4 Cl*, 2.13 eV below the given state, which may be short-lived."]}, "run_times": ["a search for a fragment's layers with the learned potential PET-MAD (102 atoms): 1,778 s on 16 vCPUs (AMD EPYC).", "anneals by molecular dynamics, and relaxations with a learned potential, and not DFT (92 atoms): 120 s on one shared H100.", "relaxations with a learned potential, and not DFT, 2 runs (92 to 98 atoms): 1 to 2 s each on one shared H100.", "rev-vdW-DF2 relaxation of a slab in our DFT code, 11 runs (92 to 98 atoms): 47 to 784 s each on 16 vCPUs (AMD EPYC, Intel Xeon).", "rev-vdW-DF2 single point on a slab in our DFT code, with a search for lower electronic states, 7 runs (92 to 98 atoms): 52 to 844 s each on 16 vCPUs (AMD EPYC, Intel Xeon).", "a search for a fragment's poses with the learned potential PET-MAD (90 atoms): 1,091 s on 16 vCPUs (AMD EPYC).", "a search for a fragment's poses among spectators with the learned potential PET-MAD (98 atoms): 2,108 s on 16 vCPUs (Intel Xeon).", "r²SCAN+rVV10 single point on a slab in our DFT code, with a search for lower electronic states, 4 runs (92 to 98 atoms): 280 to 771 s each on 16 vCPUs (AMD EPYC, Intel Xeon).", "optB88-vdW single point on a slab in our DFT code, with a search for lower electronic states, 4 runs (92 to 98 atoms): 54 to 389 s each on 16 vCPUs (AMD EPYC, Intel Xeon).", "RPBE single point on a slab in our DFT code, with a search for lower electronic states, 4 runs (92 to 98 atoms): 23 to 714 s each on 16 vCPUs (AMD EPYC, Intel Xeon).", "rev-vdW-DF2 force constants of an adsorbate by finite differences in our DFT code (98 atoms): 836 s on 16 vCPUs (AMD EPYC).", "rev-vdW-DF2 relaxation with a molecule's height held in our DFT code, with the learned potential PET-MAD choosing the steps (98 atoms): 252 s on 16 vCPUs (Intel Xeon)."]}